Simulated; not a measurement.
{"formula": "NaIn5Br6", "space_group": "C2/m", "property": "Bader charges", "method": {"name": "r²SCAN+rVV10, with Bader's analysis of the density", "program": "our DFT code", "known_error": "In our tests on over 100 crystals, our DFT code's and VASP's mean charges of an element differed by 0.01 e in the median, and by about 0.3 e at most, in perchlorates, where our DFT code's match a calculation with all the electrons."}, "notes": ["A Bader charge is not an oxidation state: in a salt it's usually smaller, and in an alloy it also counts how the atoms share the space.", "Our own script averages the atoms' charges, and gives any maximum of the density on a bond between two like atoms of a non-metal or metalloid to those atoms.", "The remaining notes are on the crystal's structure and ground state.", "The gap of a halide in r²SCAN+rVV10 is typically 25 to 35% too narrow, by our tests."], "caution": "The crystal's structure or ground state is in some doubt; see the notes after the results.", "values": {"mean_charges_e": {"Na": 0.87, "In": 0.69, "Br": -0.72}, "mean_basin_volumes_Å3": {"Na": 9.6, "In": 29.2, "Br": 36.8}}, "structure": {"cell": {"a": 8.271, "b": 11.753, "c": 7.918, "beta": 101.97}, "sites": [["Na", "2a", 0, 0, 0], ["In", "2d", 0, 0.5, 0.5], ["In", "4g", 0, 0.3561, 0], ["In", "4h", 0, 0.1981, 0.5], ["Br", "4i", 0.1916, 0, 0.6933], ["Br", "8j", 0.205, 0.1659, 0.2048]], "relaxed_in": "r²SCAN+rVV10", "starting_structure": "a calculated one from the Alexandria database"}, "ground_state": {"method": "r²SCAN+rVV10", "program": "our DFT code", "energy_above_hull_meV_per_atom": 50, "magnetic_order": "none"}, "notes_on_the_results": {"notes": ["The remaining notes are on the crystal's structure and ground state.", "The crystal's relaxation moved far from the starting structure."]}, "run_times": {"this_property": ["Our DFT code, r²SCAN+rVV10 single point with Bader charges (12 atoms, 135 k-points): 15 s on 16 vCPUs (Intel Xeon)."]}}